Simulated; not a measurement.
{"formula": "C11H14ClNO", "space_group": "P-1", "property": "effective masses", "method": {"name": "r²SCAN+rVV10 without spin–orbit coupling or phonons, as the bare bands' conductivity masses, averaged over each edge's carriers at 300 K", "program": "The DFT code and BoltzTraP2 26.3.1"}, "notes": ["A carrier's mass is the harmonic mean over directions.", "The distance to the next band is the least at one k-point, among the states within 0.1 eV of the edge.", "A density-of-states mass gives the effective density of states at 300 K, and can lie under the conductivity mass where a band isn't parabolic.", "Coordinates of k are in the reciprocal axes of the conventional cell.", "The remaining notes are on the crystal's structure and ground state.", "In a crystal of molecules, the gap in r²SCAN+rVV10 was typically 35 to 45% narrower than by G₀W₀ in our tests."], "values": {"electron_mass_mₑ": 4.0, "electron_masses_by_direction_mₑ": {"at 8° from a": 2.4, "at 17° from b": 5.0, "at 16° from the normal to the ab plane": 7.6}, "electron_density_of_states_mass_mₑ": 3.4, "effective_density_of_conduction_states_at_300_K_per_cm3": 1.6e+20, "conduction_bottom_at": "zone-boundary point k = (0.5, 0, 0)", "distance_to_the_next_conduction_band_eV": 0.14, "hole_mass_mₑ": 5.8, "hole_masses_by_direction_mₑ": {"at 12° from b": 2.9, "at 12° from c": 6.7, "at 2° from the normal to the bc plane": 40}, "hole_density_of_states_mass_mₑ": 5.5, "effective_density_of_valence_states_at_300_K_per_cm3": 3.2e+20, "valence_top_at": "zone-boundary point k = (0, 0.5, −0.5)", "distance_to_the_next_valence_band_eV": 0.02}, "structure": {"cell": {"a": 5.139, "b": 7.641, "c": 13.125, "alpha": 90.07, "beta": 85.11, "gamma": 77.01}, "sites": [["C", "2i", 0.0128, 0.3815, 0.2464], ["C", "2i", 0.0234, 0.1181, 0.7152], ["C", "2i", 0.1131, 0.2609, 0.4411], ["C", "2i", 0.1376, 0.6347, 0.5771], ["C", "2i", 0.177, 0.8831, 0.104], ["C", "2i", 0.1882, 0.5722, 0.6744], ["C", "2i", 0.1825, 0.2006, 0.5454], ["C", "2i", 0.2257, 0.8181, 0.2119], ["C", "2i", 0.2641, 0.2772, 0.2626], ["C", "2i", 0.3129, 0.2186, 0.3605], ["C", "2i", 0.4073, 0.8011, 0.0256], ["H", "2i", -0.007, 0.849, 0.0821], ["H", "2i", 0.088, 0.9712, 0.7179], ["H", "2i", 0.1408, 0.0301, 0.1035], ["H", "2i", 0.2021, 0.8247, 0.4141], ["H", "2i", 0.1875, 0.1739, 0.7386], ["H", "2i", 0.2942, 0.5987, 0.5151], ["H", "2i", 0.283, 0.671, 0.2113], ["H", "2i", 0.3801, 0.4871, 0.6881], ["H", "2i", 0.3684, 0.8528, 0.9495], ["H", "2i", 0.3929, 0.8664, 0.2393], ["H", "2i", 0.4181, 0.244, 0.1996], ["H", "2i", 0.4045, 0.169, 0.9551], ["H", "2i", 0.436, 0.6551, 0.0216], ["H", "2i", 0.5059, 0.137, 0.3758], ["O", "2i", 0.4152, 0.1809, 0.5695], ["N", "2i", 0.0194, 0.8272, 0.3892], ["Cl", "2i", 0.0532, 0.5444, 0.8758]], "relaxed_in": "r²SCAN+rVV10", "starting_structure": "a measured one from the Crystallography Open Database"}, "ground_state": {"method": "r²SCAN+rVV10", "program": "dft", "energy_above_hull_meV_per_atom": 166, "magnetic_order": "none"}, "notes_on_the_results": {"notes": ["The remaining notes are on the crystal's structure and ground state.", "Its volume ends 5% smaller than in the measured structure from which it began. The calculation leaves out thermal and zero-point expansion."], "on_the_method": {"known_error": "We have no test on crystals of molecules or on bands as narrow as its electrons' and holes', whose masses depend strongly on the functional, and whose real carriers often hop as small polarons."}}, "run_times": {"this_property": ["r²SCAN+rVV10 single point with band energies, 4 runs (56 atoms, 24 k-points): from 18 s (bands at 294 k-points) to 61 s (bands at 320 k-points) on 16 vCPUs, summing to 2.1 min.", "BoltzTraP2, band interpolation and Boltzmann transport (56 atoms, 7 bands, 312 irreducible k-points): 4 s on 4 vCPUs (AMD EPYC).", "Together these used 34 vCPU-minutes."]}}